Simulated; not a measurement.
{"formula": "KTeOF3", "space_group": "P2_1", "property": "band gap", "method": {"name": "HSE06, without phonons or spin–orbit coupling, but for the values that name the coupling", "program": "dft", "known_error": "In our tests on crystals other than halides to which it gave 4 to 6 eV, HSE06 missed 14 measured band gaps by 0.4 eV on average, nearly always too narrow, and 28 edges of absorption by as much, either way."}, "notes": ["HSE06's band edges were sought on its k-mesh, at points where the ground state's bands lie at or near their edges, and where its own levels pointed to a narrower gap. So a place that symmetry doesn't fix is usually taken from those bands, and is only rough.", "The change that spin–orbit coupling makes to the gap is from HSE06 made self-consistent with it.", "Coordinates of k are in the reciprocal axes of the conventional cell."], "caution": "The crystal's structure or ground state is in some doubt; see the notes after the results.", "structure": {"cell": {"a": 6.239, "b": 4.731, "c": 7.937, "beta": 100.34}, "sites": [["K", "2a", 0.1469, 0, 0.3308], ["Te", "2a", 0.3478, -0.0466, 0.7997], ["O", "2a", 0.0852, 0.0188, 0.671], ["F", "2a", 0.249, 0.0327, 1.0221], ["F", "2a", 0.286, 0.5725, 0.8617], ["F", "2a", 0.5544, 0.243, 0.3959]], "relaxed_in": "r²SCAN", "starting_structure": "a calculated one from the Materials Project"}, "values": {"band_gap_eV": 5.92, "gap_type": "indirect", "valence_top_at": "zone-boundary point k = (0.5, 0, 0)", "conduction_bottom_at": "near k = (0, 0.44, 0.5)", "least_direct_gap_eV": 6.01, "least_direct_gap_at": "near k = (0.07, 0.44, −0.5)", "band_gap_with_spin_orbit_eV": 5.88, "least_direct_gap_with_spin_orbit_eV": 5.96}, "ground_state": {"method": "r²SCAN", "program": "dft", "energy_above_hull_meV_per_atom": 84, "band_gap_eV": 4.92, "band_gap_with_spin_orbit_eV": 4.88, "magnetic_order": "none"}, "notes_on_the_results": {"notes": ["The remaining notes are on the crystal's structure and ground state.", "The crystal's relaxation moved far from the starting structure.", "The crystal lies 84 meV per atom above another structure of this formula, a measured one (COD 1536507) in space group P4_2/n."]}, "run_times": {"this_property": ["HSE06 single point with band energies, 2 runs (12 atoms): 14 s (18 k-points, bands at 3 k-points) and 18 s (24 k-points, bands at 6 k-points) on 16 vCPUs (AMD EPYC).", "HSE06+SOC single point with band energies (12 atoms, 18 k-points, bands at 3 k-points): 91 s on 16 vCPUs (AMD EPYC).", "Together these used 33 vCPU-minutes."]}}